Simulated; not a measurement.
{"material": "Ag(001) on C(110) (diamond structure)", "family": "metal films on covalent crystals", "design": {"metal": "Ag(001)", "substrate": "diamond(110)"}, "interface": "Ag(001) on C(110) (diamond structure)", "metal_structure": "fcc", "model": "A clean film on a clean face, at 0 K. It is strained to a common cell with at least six of its atoms to a layer, and never to a smaller one or a multiple of that, even where the two lattices match, so it usually meets the face at many different sites. The work of adhesion is the work to part them, or twice the metal's surface energy if that is less. The contact angle follows from it by the Young–Dupré equation.", "method": "r²SCAN+rVV10 with PAW at 450 eV, in the DFT code. The learned potential PET-MAD searched for the face's reconstruction and the film's placing, and DFT relaxed the lowest that it found, with the ceramic's lower half held and the film's outer layers rigid. There is no dipole correction. Each material's crystal and surface energy, and an insulator's band edges, were calculated once beforehand, and aren't among this design's timed runs.", "check_against_measurements": {"summary": "This method failed its check. The work of adhesion was compared with published wetting, mostly read at second hand. Nearly all is of liquid drops, whose works were divided by 0.78, the median ratio of the liquids' measured tensions to the calculated surface energies. On 27 pairs, changes were 0.65 J/m² off, where 0.45 was allowed and predicting none gives 0.61, and the values were 0.7 J/m² too high on average, perhaps because the measured faces were oxidised. Changes of metal on one crystal were 0.44 off, against 0.70, and changes of crystal 0.92, against 0.36. The angle was not scored, and the height and the barrier are unchecked. Only six of the listed crystals were compared, and no film of Sb, Bi or a compound.", "properties": {}}, "known_limit": "The work to part is the strained film's, while the metal's surface energy is the unstrained one. The contact angle, the cap on the work of adhesion and any interface energy therefore mix the two, and may be biased where the strain changes the film's area by over 5%, as it does in this cell. The size of that bias wasn't calculated.", "work_of_adhesion_J_per_m2": 1.97, "work_to_part_J_per_m2": 1.97, "work_to_part_before_sides_relax_J_per_m2": 2.33, "work_to_part_by_PET_MAD_J_per_m2": 1.54, "given_back_as_sides_relax_J_per_m2": {"film": 0.06, "ceramic": 0.31}, "contact_angle_degrees": 59, "metal_surface_energy_J_per_m2": 1.29, "ceramic_surface_energy_mean_of_both_faces_J_per_m2": 5.98, "first_layer_above_highest_ceramic_atom_angstrom": 2.01, "first_layer_to_nearest_ceramic_atom": {"Ag–C": {"least_angstrom": 2.22, "mean_angstrom": 2.3, "film_atoms": 6, "film_atoms_near_the_least": 6, "near_means_within_angstrom": 0.35}}, "in_the_top_angstrom_of_a_cell_of_the_bare_face": "4 C", "area_angstrom2": 53.7, "film_principal_strains": [0.0693, 0.0081], "angle_as_laid_between_film_shortest_in_plane_bond_and_face_shortest_repeat_degrees": 35.3, "k_mesh": [4, 3, 1], "electron_barrier_with_HSE06_edges_eV": 3.87, "ceramic_HSE06_gap_on_its_mesh_eV": 5.34, "barrier_range_over_the_middle_atoms_eV": 0.17, "barrier_definition": "The bulk's HSE06 conduction edge, lined up on the electrostatic potential at the slab's middle atoms, less the slab's r²SCAN+rVV10 Fermi level. The range is the span of those atoms' line-ups. That span is between single sites of a thin, relaxed slab, and isn't the mean's error. In 173 test designs the innermost atoms alone moved the mean by at most about 0.25 eV.", "bulk_HSE06_and_r2SCAN_edges_seconds_on_16_CPUs": 7, "structure_relaxed_by_PET_MAD": {"cell_angstrom": [[5.032, 3.558, 0.0], [-5.032, 7.116, 0.0], [0.0, 0.0, 26.35]], "elements": ["C", "C", "C", "C", "C", "C", "C", "C", "C", "C", "C", "C", "C", "C", "C", "C", "C", "C", "C", "C", "C", "C", "C", "C", "C", "C", "C", "C", "C", "C", "C", "C", "C", "C", "C", "C", "C", "C", "C", "C", "C", "C", "C", "C", "C", "C", "C", "C", "C", "C", "C", "C", "C", "C", "C", "C", "C", "C", "C", "C", "C", "C", "C", "C", "C", "C", "C", "C", "C", "C", "C", "C", "C", "C", "C", "C", "C", "C", "C", "C", "C", "C", "C", "C", "Ag", "Ag", "Ag", "Ag", "Ag", "Ag", "Ag", "Ag", "Ag", "Ag", "Ag", "Ag", "Ag", "Ag", "Ag", "Ag", "Ag", "Ag", "Ag", "Ag", "Ag", "Ag", "Ag", "Ag"], "positions_angstrom": [[3.774, 2.775, 5.503], [-1.258, 2.775, 5.503], [-1.258, 6.333, 5.503], [1.258, 2.775, 5.503], [1.258, 6.333, 5.503], [-3.774, 6.333, 5.503], [-2.516, 7.011, 5.5], [2.516, 3.453, 5.5], [2.516, 7.011, 5.5], [0.0, 10.569, 5.5], [0.0, 3.453, 5.5], [0.0, 7.011, 5.5], [0.0, 0.923, 6.558], [0.0, 4.481, 6.558], [0.0, 8.039, 6.558], [-2.516, 8.039, 6.558], [2.516, 4.481, 6.558], [-2.516, 4.481, 6.558], [-1.258, 8.861, 6.558], [3.774, 5.303, 6.558], [-1.258, 5.303, 6.558], [1.258, 1.745, 6.558], [1.258, 5.303, 6.558], [1.258, 8.861, 6.558], [3.774, 2.672, 7.852], [-1.258, 2.672, 7.852], [-1.258, 6.23, 7.852], [1.258, 2.672, 7.852], [1.258, 6.23, 7.852], [-3.774, 6.23, 7.852], [-2.516, 7.113, 7.852], [2.516, 3.555, 7.852], [2.516, 7.113, 7.852], [0.0, 10.671, 7.852], [0.0, 3.555, 7.852], [0.0, 7.113, 7.852], [-0.0, 0.89, 9.108], [-0.0, 4.448, 9.108], [0.0, 8.006, 9.108], [-2.516, 8.006, 9.108], [2.516, 4.448, 9.108], [-2.516, 4.448, 9.108], [1.258, 1.779, 9.108], [1.258, 5.337, 9.108], [-3.774, 5.337, 9.108], [-1.258, 8.895, 9.108], [-1.258, 1.779, 9.108], [-1.258, 5.337, 9.108], [3.773, 2.67, 10.366], [-1.259, 2.672, 10.367], [-1.257, 6.228, 10.371], [1.259, 2.671, 10.372], [1.257, 6.227, 10.367], [-3.775, 6.23, 10.366], [-2.517, 7.115, 10.37], [2.516, 3.555, 10.367], [2.516, 7.115, 10.366], [0.0, 10.674, 10.366], [-0.002, 3.556, 10.371], [-0.0, 7.113, 10.366], [0.0, 0.937, 11.653], [-0.01, 4.465, 11.658], [-0.004, 8.032, 11.647], [-2.518, 8.018, 11.648], [2.52, 4.461, 11.636], [-2.509, 4.478, 11.646], [1.266, 1.763, 11.658], [1.257, 5.291, 11.652], [1.261, 8.868, 11.645], [-1.265, 8.866, 11.646], [3.768, 5.324, 11.635], [-1.257, 5.326, 11.648], [3.78, 2.748, 12.783], [-1.278, 2.706, 12.845], [-1.254, 6.284, 12.855], [1.266, 2.766, 12.811], [1.258, 6.334, 12.72], [-3.778, 6.316, 12.764], [-2.521, 7.056, 12.857], [2.535, 3.521, 12.849], [2.51, 7.036, 12.785], [-0.0, 10.567, 12.723], [-0.009, 3.461, 12.812], [0.004, 7.027, 12.77], [-0.197, 9.6, 14.873], [1.435, 7.302, 14.869], [-1.888, 12.007, 14.679], [2.353, 11.536, 14.868], [3.916, 8.914, 14.868], [0.63, 13.793, 14.998], [0.201, 11.696, 16.838], [1.876, 9.342, 16.827], [3.515, 6.915, 16.826], [-2.266, 9.977, 16.831], [-0.629, 7.55, 16.825], [1.05, 5.202, 16.838], [-0.213, 9.631, 18.812], [1.465, 7.259, 18.812], [-1.89, 12.003, 18.812], [2.303, 11.41, 18.812], [3.981, 9.038, 18.812], [0.626, 13.782, 18.812], [0.207, 11.706, 20.85], [1.884, 9.334, 20.85], [3.561, 6.962, 20.85], [-2.309, 9.927, 20.85], [-0.632, 7.555, 20.85], [1.045, 5.183, 20.85]]}, "structure_relaxed_by_DFT": {"cell_angstrom": [[5.032, 3.558, 0.0], [-5.032, 7.116, 0.0], [0.0, 0.0, 26.35]], "elements": ["C", "C", "C", "C", "C", "C", "C", "C", "C", "C", "C", "C", "C", "C", "C", "C", "C", "C", "C", "C", "C", "C", "C", "C", "C", "C", "C", "C", "C", "C", "C", "C", "C", "C", "C", "C", "C", "C", "C", "C", "C", "C", "C", "C", "C", "C", "C", "C", "C", "C", "C", "C", "C", "C", "C", "C", "C", "C", "C", "C", "C", "C", "C", "C", "C", "C", "C", "C", "C", "C", "C", "C", "C", "C", "C", "C", "C", "C", "C", "C", "C", "C", "C", "C", "Ag", "Ag", "Ag", "Ag", "Ag", "Ag", "Ag", "Ag", "Ag", "Ag", "Ag", "Ag", "Ag", "Ag", "Ag", "Ag", "Ag", "Ag", "Ag", "Ag", "Ag", "Ag", "Ag", "Ag"], "positions_angstrom": [[3.774, 2.775, 5.503], [-1.258, 2.775, 5.503], [-1.258, 6.333, 5.503], [1.258, 2.775, 5.503], [1.258, 6.333, 5.503], [-3.774, 6.333, 5.503], [-2.516, 7.011, 5.5], [2.516, 3.453, 5.5], [2.516, 7.011, 5.5], [0.0, 10.569, 5.5], [0.0, 3.453, 5.5], [0.0, 7.011, 5.5], [0.0, 0.923, 6.558], [0.0, 4.481, 6.558], [0.0, 8.039, 6.558], [-2.516, 8.039, 6.558], [2.516, 4.481, 6.558], [-2.516, 4.481, 6.558], [-1.258, 8.861, 6.558], [3.774, 5.303, 6.558], [-1.258, 5.303, 6.558], [1.258, 1.745, 6.558], [1.258, 5.303, 6.558], [1.258, 8.861, 6.558], [3.774, 2.672, 7.852], [-1.258, 2.672, 7.852], [-1.258, 6.23, 7.852], [1.258, 2.672, 7.852], [1.258, 6.23, 7.852], [-3.774, 6.23, 7.852], [-2.516, 7.113, 7.852], [2.516, 3.555, 7.852], [2.516, 7.113, 7.852], [0.0, 10.671, 7.852], [0.0, 3.555, 7.852], [0.0, 7.113, 7.852], [0.0, 0.89, 9.108], [0.0, 4.448, 9.108], [0.0, 8.006, 9.108], [-2.516, 8.006, 9.108], [2.516, 4.448, 9.108], [-2.516, 4.448, 9.108], [1.258, 1.779, 9.108], [1.258, 5.337, 9.108], [-3.774, 5.337, 9.108], [-1.258, 8.895, 9.108], [-1.258, 1.779, 9.108], [-1.258, 5.337, 9.108], [3.775, 2.671, 10.366], [-1.258, 2.671, 10.363], [-1.257, 6.227, 10.367], [1.26, 2.673, 10.371], [1.257, 6.228, 10.368], [-3.773, 6.232, 10.366], [-2.516, 7.115, 10.367], [2.517, 3.555, 10.363], [2.516, 7.113, 10.366], [0.003, 10.673, 10.368], [-0.0, 3.553, 10.371], [0.0, 7.11, 10.366], [0.002, 0.939, 11.649], [-0.008, 4.457, 11.654], [-0.0, 8.031, 11.638], [-2.515, 8.02, 11.636], [2.523, 4.456, 11.622], [-2.51, 4.473, 11.636], [1.269, 1.769, 11.654], [1.259, 5.287, 11.649], [1.261, 8.867, 11.638], [-1.261, 8.868, 11.637], [3.77, 5.327, 11.622], [-1.256, 5.322, 11.636], [3.783, 2.737, 12.77], [-1.277, 2.7, 12.816], [-1.255, 6.286, 12.808], [1.274, 2.756, 12.814], [1.259, 6.321, 12.728], [-3.776, 6.309, 12.754], [-2.516, 7.054, 12.808], [2.539, 3.526, 12.817], [2.512, 7.047, 12.771], [0.004, 10.579, 12.727], [-0.011, 3.47, 12.813], [0.006, 7.033, 12.757], [-0.18, 9.587, 14.853], [1.425, 7.3, 14.853], [-1.889, 12.006, 14.634], [2.352, 11.564, 14.811], [3.927, 8.882, 14.808], [0.624, 13.78, 15.0], [0.189, 11.681, 16.764], [1.895, 9.355, 16.759], [3.515, 6.918, 16.776], [-2.266, 9.973, 16.776], [-0.649, 7.534, 16.759], [1.059, 5.21, 16.764], [-0.214, 9.633, 18.692], [1.463, 7.261, 18.692], [-1.892, 12.005, 18.692], [2.302, 11.412, 18.692], [3.979, 9.04, 18.692], [0.624, 13.784, 18.692], [0.205, 11.708, 20.729], [1.882, 9.336, 20.729], [3.56, 6.964, 20.729], [-2.311, 9.929, 20.729], [-0.634, 7.557, 20.729], [1.044, 5.185, 20.729]]}, "run_times": ["search of a film's placings with PET-MAD (108 atoms): 92 s on 16 vCPUs (AMD EPYC).", "r²SCAN+rVV10 relaxation of a slab, 5 runs (24 to 108 atoms): 39 to 167 s each on 16 vCPUs (Intel Xeon).", "r²SCAN+rVV10 levels of a slab (108 atoms): 63 s on 16 vCPUs (Intel Xeon)."]}